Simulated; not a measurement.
{"fragment": "CH2CHCHC", "formula": "C4H4", "face": "Ni(111)", "about": "Part of a network of reactions for the thermal atomic layer deposition of Ni on itself. The slab was cut from the crystal at rev-vdW-DF2's lattice (a = 3.497 Å), and is 6.1 Å thick, with its lowest 50% of atoms held. It's a magnet in rev-vdW-DF2, with up to 0.7 μB on an atom, and the learned potentials that proposed its structures take no spin. In rev-vdW-DF2's tests of this slab with Cl, CO and an adatom, a finer k-mesh than the energies' moved an energy of adsorption by up to 0.01 eV (0.8%), a wider cell (where the site was the same) by 0.007 eV (0.4%), and more held layers by 0.01 eV (0.6%), where the percentages are of those energies' mean size. r²SCAN+rVV10 makes the clean slab a stronger magnet than rev-vdW-DF2 does (0.81 μB an atom against 0.65), and can stand apart on it: counted from CH₄ and H₂, it puts a C atom 0.48 eV higher, against at most 0.13 on the pure metals without spin.", "method": "Plane-wave PAW DFT. rev-vdW-DF2 made the structures and vibrations, from starts that learned potentials proposed, and r²SCAN+rVV10, optB88-vdW and RPBE are single points on those structures. optB88-vdW is close kin to rev-vdW-DF2, so their agreement shows little, and RPBE has no dispersion, so it binds large fragments too weakly. A star marks what is adsorbed. Each fragment is alone in its cell on a clean face, where a film that grows is crowded and rough. Energies are electronic, with no zero-point energy unless they say so. The slab is Ni64, with its lowest 32 atoms held, in a cell of 0.85 nm² by 22.5 Å, with a dipole correction. Its k-mesh is 2×2 shifted for structures and 3×3 shifted for energies, which are extrapolated from a Gaussian smearing of 0.2 eV. Each energy had a search for lower electronic states. rev-vdW-DF2's also tested for a magnet, and the other methods have spin only where it found one. Free molecules and solids were relaxed in rev-vdW-DF2 too, in cells and meshes of their own, and each method has one cutoff for them and the slab. Atoms count as bonded within 1.22 times the sum of their covalent radii plus 0.1 Å, and hollows of different stacking aren't told apart. Wavenumbers are with the slab held still, so by the reduced mass the stretch of a bond to one of its atoms is too low, by up to about half where that atom is much the lighter.", "search": "The learned potential PET-MAD relaxed 112 starts, which were made by docking it at random sites. It then tried 64 changes to the lowest. Another learned potential relaxed 144 more starts. DFT relaxed 5 of the proposed structures.", "known_errors": ["Against 9 binding energies of H, O and small molecules on Ru, Rh and Ir, derived from measurements, the mean absolute error was 0.33 eV (29% of the mean size) in rev-vdW-DF2, 0.49 (43%) in r²SCAN+rVV10, 0.33 (29%) in optB88-vdW and 0.29 (25%) in RPBE. In rev-vdW-DF2, all of them were too strong. RPBE's error is mostly that of NH₃ and two alkanes, which it binds too weakly or not at all. In rev-vdW-DF2, 7 differences between them of over 0.2 eV (0.61 on average) were 25% off, and 100% had the right sign. So rev-vdW-DF2 missed our pass mark (0.2 eV and 25%, with differences under 50% off and 85% right in sign). Trends between faces are barely tested. No measured case had a halogen, a precursor or a large ligand, or was on Mo or a compound.", "A random 75 early fragments were searched again, about three times as hard and from another seed. In rev-vdW-DF2 that found a state over 0.1 eV lower (3% of a mean formation energy) in 6 of them, by at most 0.8 eV. The larger ones among them had had about 50 to 65 starts on PET-MAD, where later ones have 112."], "formation_energy_eV": {"reaction": "4 CH4(g) → CH2CHCHC* + 6 H2(g)", "rev-vdW-DF2": 3.77, "r²SCAN+rVV10": 4.27, "optB88-vdW": 3.85, "RPBE": 5.37, "range": "1.60 eV, 37% of their mean size (0.50 eV without RPBE)", "signs": "agree"}, "in_rev-vdW-DF2": {"bonded": "C to 3 Ni; C to 1 Ni (×2); C to 2 Ni", "bonds_to_the_slab_Å": {"C1–Ni(s)": [1.83, 1.84, 1.91], "C2–Ni(s)": [2.12], "C4–Ni(s)": [2.06], "C6–Ni(s)": [2.06, 2.34]}, "own_bonds_Å": {"C1–C2": 1.41, "C2–H3": 1.1, "C2–C4": 1.46, "C4–H5": 1.09, "C4–C6": 1.44, "C6–H7": 1.09, "C6–H8": 1.11}, "bader_charge_e": -0.59, "bader_charges_e": {"C1": -0.45, "C2": -0.07, "H3": 0.06, "C4": -0.08, "H5": 0.05, "C6": -0.19, "H7": 0.04, "H8": 0.05}, "work_function_eV": {"clean": 5.33, "with_it": 4.58}, "d_band_centre_of_the_bonded_atoms_when_clean_eV": -1.46, "moment_of_the_cell_μB": {"clean": 41.45, "with_it": 39.43}, "largest_move_of_a_slab_atom_Å": 0.18, "wavenumbers_cm-1": "100 165 234 302 372 406 461 504 632 714 772 841 892 933 1053 1147 1188 1327 1354 1397 2871 3013 3031 3045", "poses_and_their_eV_above_it_on_the_structures_mesh": [["C to 3 Ni; C to 1 Ni (×2); C to 2 Ni", 0.0], ["C to 3 Ni; C to 1 Ni (×3)", 0.04], ["C to 3 Ni; C to 1 Ni (×2); C to 2 Ni", 0.05], ["C to 3 Ni; C to 1 Ni (×2); C to 2 Ni", 0.24], ["C to 3 Ni; C to 1 Ni (×2); C to 2 Ni", 0.26]], "structure_Å": "C1 0.00 0.00 1.19; C2 1.11 0.14 2.05; H3 1.18 0.99 2.74; C4 2.14 -0.88 2.15; H5 3.06 -0.57 2.67; C6 1.97 -2.29 1.93; H7 2.75 -2.93 2.36; H8 0.95 -2.70 2.06; Ni(s) 1.27 0.85 0.05; Ni(s) -0.13 -1.37 -0.02; Ni(s) -1.28 0.81 0.14; Ni(s) 2.48 -1.34 0.17; Ni(s) 1.20 -3.45 0.05"}, "run_times": ["a search for a fragment's poses with the learned potential PET-MAD (72 atoms): 663 s on 16 vCPUs (Intel Xeon).", "relaxations with a learned potential, and not DFT (72 atoms): 12 s on one shared H100.", "rev-vdW-DF2 relaxation of a slab, 6 runs (64 to 72 atoms): 78 to 474 s each on 16 vCPUs (AMD EPYC, Intel Xeon).", "rev-vdW-DF2 single point on a slab, with a search for lower electronic states, 4 runs (64 to 72 atoms): 133 to 372 s each on 16 vCPUs (AMD EPYC, Intel Xeon).", "r²SCAN+rVV10 single point on a slab, with a search for lower electronic states, 2 runs (64 to 72 atoms): 550 to 1,600 s each on 16 vCPUs (Intel Xeon).", "optB88-vdW single point on a slab, with a search for lower electronic states, 2 runs (64 to 72 atoms): 133 to 158 s each on 16 vCPUs (AMD EPYC).", "RPBE single point on a slab, with a search for lower electronic states, 2 runs (64 to 72 atoms): 316 to 376 s each on 16 vCPUs (Intel Xeon).", "rev-vdW-DF2 force constants of an adsorbate by finite differences in the DFT code, 2 runs (72 atoms): 415 to 1,465 s each on 16 vCPUs (AMD EPYC, Intel Xeon)."]}